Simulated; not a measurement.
{"formula": "Y3Cu4B4C3", "space_group": "I4/mmm", "property": "relaxed structure and formation energy", "method": {"name": "r²SCAN", "program": "dft", "known_error": "On alloys and other crystals with few anions or none in our tests, it missed measured formation enthalpies by 0.05 eV per atom and volumes by 1.5% on average. Its competing phases and elements may have used any of our builds. Put on one zero, their energies agreed within 0.13 meV per atom in nine of ten, but about one magnetic run in fifty ended in another state."}, "notes": ["A learned potential took the relaxation's first steps, and DFT finished it. No distortion of lower symmetry was looked for, except any that an order of spins or orbitals brings, so the crystal may be unstable against one.", "The hull is built from a list of measured and predicted phases of these elements, in the same method. Most of those were relaxed by a learned potential and then loosely by DFT, which in a few left the potential's cell as it was.", "In our tests the cohesive energies of 22 transition metals missed by 0.4 eV per atom on average, and a compound carries its elements' errors in proportion.", "The states at the Fermi level are averaged over about 0.1 eV.", "A label such as Y1 counts that element's sites, in the structure's order.", "Our list of phases has no other structure of this formula, so none was compared."], "structure": {"cell": {"a": 3.557, "c": 26.771}, "sites": [["Y", "2a", 0, 0, 0], ["Y", "4e", 0, 0, 0.2978], ["Cu", "8g", 0, 0.5, 0.1015], ["B", "4e", 0, 0, 0.1529], ["B", "4e", 0, 0, 0.4455], ["C", "2b", 0, 0, 0.5], ["C", "4e", 0, 0, 0.207]], "relaxed_in": "r²SCAN", "before_relaxation": {"source": "a calculated one from the Open Quantum Materials Database", "space_group": "I4/mmm", "cell": {"a": 3.568, "c": 26.822}, "sites": [["Y", "2a", 0, 0, 0], ["Y", "4e", 0, 0, 0.2977], ["Cu", "8g", 0, 0.5, 0.1016], ["B", "4e", 0, 0, 0.153], ["B", "4e", 0, 0, 0.4456], ["C", "2b", 0, 0, 0.5], ["C", "4e", 0, 0, 0.2072]]}}, "values": {"formation_energy_eV_per_atom": -0.4, "energy_above_hull_meV_per_atom": 47, "cohesive_energy_eV_per_atom": 5.8, "band_gap_eV": 0.0, "states_at_fermi_level_per_eV_per_atom": 0.24, "unenhanced_sommerfeld_coefficient_mJ_per_K2_per_mol_of_atoms": 0.58, "density_g_per_cm3": 5.89, "volume_Å3_per_atom": 12.09, "magnetic_order": "none", "dimensions_of_bonding": 3, "is_polar": false, "nearest_neighbours_Å": {"B–C": 1.45, "Cu–B": 2.18, "Y–C": 2.43}, "neighbours": {"Y1": "4 C at 2.51 Å, 8 B at 2.91 Å, 8 Cu at 3.25 Å and 4 Y at 3.56 Å", "Y2": "5 C (1 at 2.43 and 4 at 2.52 Å), 4 B at 2.84 Å, 4 Cu at 3.23 Å and 8 Y (4 at 3.56 and 4 at 3.59 Å)", "Cu": "4 B (2 at 2.18 and 2 at 2.25 Å), 4 Cu at 2.51 Å and 4 Y (2 at 3.23 and 2 at 3.25 Å) [CuB₄ tetrahedron, angles 104 to 111°]", "B1": "1 C at 1.45 Å and 4 Cu at 2.25 Å", "B2": "1 C at 1.46 Å, 4 Cu at 2.18 Å and 4 Y at 2.91 Å", "C1": "2 B at 1.46 Å (180° apart) and 4 Y at 2.51 Å", "C2": "1 B at 1.45 Å and 5 Y (1 at 2.43 and 4 at 2.52 Å)"}, "lowest_mixture_of_other_formulas": [{"formula": "YCu5", "space_group": "P6/mmm", "share_of_atoms": 0.343, "formation_energy_eV_per_atom": -0.194, "structure_is_from": "the Materials Project"}, {"formula": "YB2C", "space_group": "P4_2/mbc", "share_of_atoms": 0.309, "formation_energy_eV_per_atom": -0.611, "structure_is_from": "the Materials Project"}, {"formula": "YB2C2", "space_group": "P4/mbm", "share_of_atoms": 0.286, "formation_energy_eV_per_atom": -0.537, "structure_is_from": "the Materials Project"}, {"formula": "Y4B3C4", "space_group": "P-1", "share_of_atoms": 0.063, "formation_energy_eV_per_atom": -0.607, "structure_is_by_analogy": true}], "energy_above_that_mixture_meV_per_atom": 47}, "notes_on_the_results": {"notes": ["Through its 4 C, Y1 shares edges with 4 Y, and corners with 4 Y (Y–C–Y 180°). Through its 5 C, Y2 shares edges with 8 Y, and corners with 4 Y (Y–C–Y 174°). That count leaves out Cu and B.", "The formation energy is relative to hcp Y (ferromagnetic in r²SCAN, unlike the real metal; the moments lower that metal by about 40 meV per Y atom), fcc Cu, α-rhombohedral B and graphite.", "No lower state came from starting with parallel spins."]}, "run_times": {"relaxation_and_ground_state": ["The learned potential PET-MAD, first guess at the structure, which DFT may not use (14 atoms): 11 s on 4 vCPUs (AMD EPYC).", "r²SCAN single point, 5 runs (14 atoms): from 11 s (49 k-points, spin-polarised) to 27 s (512 k-points) on 4 vCPUs (Intel Xeon), summing to 95 s.", "r²SCAN relaxation (14 atoms, 256 k-points, 6 steps): 9 s on 16 vCPUs (AMD EPYC).", "r²SCAN single point with band energies (14 atoms, 256 k-points, bands at 151 k-points): 13 s on 16 vCPUs (AMD EPYC).", "Together these used 13 vCPU-minutes."]}}